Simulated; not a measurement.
{"formula": "SiSe2", "space_group": "Ibam", "property": "an insulator's gap by GW with its levels iterated, and r²SCAN's screening held", "method": {"name": "evGW₀, starting from the crystal as relaxed in r²SCAN+rVV10", "program": "VASP 6.6.1; our DFT code", "as_run": ["evGW₀, by VASP on top of our DFT code's G₀W₀, on the structure that r²SCAN+rVV10 relaxed in our DFT code, without spin–orbit coupling or phonons. The levels in G are iterated, while the orbitals and the screening stay r²SCAN's."], "by_quantity": ["band gap, least direct gap: evGW₀"], "in_general": "The quasiparticle levels are put back into the Green's function until they reproduce themselves, while the orbitals and the screening stay r²SCAN's. That suits s and p semiconductors, and fails where r²SCAN's bands are poor. Spin–orbit coupling and phonons are left out. On nine simple solids it missed measured gaps, with phonons' effect removed, by 0.1 eV on average and 0.4 at worst. Our DFT code calculates the first step and VASP the further cycles. Our own scripts extrapolate the first step in plane waves and k-points, add the cycles' change, and interpolate onto denser bands.", "caveats": ["Those differ slightly, which adds to the error of any difference between the runs, and can by itself fail a check."]}, "notes": ["evGW₀, by VASP on top of our DFT code's G₀W₀, on the structure that r²SCAN+rVV10 relaxed in our DFT code, without spin–orbit coupling or phonons. The levels in G are iterated, while the orbitals and the screening stay r²SCAN's."], "values": {"band_gap_by_evGW₀_in_eV": 3.7, "least_direct_gap_by_evGW₀_in_eV": 3.93}, "structure": {"cell": {"a": 5.999, "b": 9.57, "c": 5.849}, "sites": [["Si", "4a", 0, 0, 0.25], ["Se", "8j", 0.2146, 0.1244, 0]], "relaxed_in": "r²SCAN+rVV10", "starting_structure": "a measured one from the Crystallography Open Database"}, "notes_on_the_results": {"notes": ["Band gap by evGW₀: 3.70 eV, indirect, from a point near k = (0.6, 0, 0) to the zone-boundary point k = (0, 1, 0). The least direct gap is 3.93 eV, at the zone-boundary point k = (0, 1, 0). Here k is in the reciprocal axes of the conventional cell.", "Between the two edge states r²SCAN gives a gap of 2.04 eV, one step of GW from it gives 3.49 and evGW₀ gives 3.70.", "One step keeps only the share Z of the correction, 0.78 at the top and 0.80 at the bottom, and iterating the levels restores part of the rest.", "Convergence: the first step is our DFT code's, extrapolated in its k-mesh and basis, with a remainder that is fitted to higher cutoffs in small cells. What the cycles add to it is VASP's, on 16 k-points with the screening cut off at 100 eV. The numerical error is about ±0.09 eV, its largest part from the first step's extrapolations."], "on_the_method": {"caveats": ["The numerical error is about ±0.09 eV, its largest part from the first step's extrapolations."], "uncertainty_of_the_calculation": {"band gap": "0.09 eV"}}}, "run_times": {"this_calculation": ["Our DFT code, G₀W₀@r²SCAN quasiparticle energies with their ground state, 3 runs (6 atoms, 417 bands, 100 eV screening cutoff): from 9 s (4 k-points) to 22 s (36 k-points) on 4 vCPUs (Intel Xeon), summing to 42 s.", "Our DFT code, G₀W₀@r²SCAN quasiparticle energies with their ground state, 3 runs (6 atoms, 4 k-points): from 46 s (446 bands, 105 eV screening cutoff) to 6.0 min (1,634 bands, 260 eV screening cutoff) on 4 vCPUs (Intel Xeon), summing to 8.8 min.", "Our DFT code, r²SCAN+rVV10 single point with band energies (6 atoms, 72 k-points, bands at 12 k-points): 4 s on 4 vCPUs (Intel Xeon)."]}}